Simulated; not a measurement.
{"molecule": "TeI2", "what": "The cross section and rate for the ionisation of tellurium diiodide by electrons, with its polarisability, in the gas", "formula": "I2Te", "about": "Each species is calculated as one molecule in vacuum, in its lowest form found. Molecules are chosen to fill series, and some have never been made.", "series": ["The ions of MI2, in the gas", "The ions of TeX2, in the gas", "The ions of TeH₂₋ₙIₙ, in the gas", "The ions of TeIₙ, in the gas"], "method": {"structure": "The lowest form found of the neutral, a singlet, from starts that the learned potential OrbMol-v2 proposed. It was relaxed in ωB97X-D3(BJ), in PySCF.", "cross_section": "The binary-encounter-Bethe (BEB) model of Kim and Rudd (Phys. Rev. A 50, 3954), a formula with no fitted constant, on the binding and kinetic energies of Hartree–Fock orbitals from PySCF 2.15.1. Those are in def2-TZVP. The level with the largest share (92%) of the orbital that ωB97X-D3(BJ)'s ion lacks is moved to ωB97M-V's vertical ionisation energy, as is any that lies above that, and the others keep Hartree–Fock's energies, which are often too deep. The rates depend strongly on those levels, so they're rougher than the peak. It's the total over all the ions that a collision gives, but leaves out excitation followed by autoionisation. Orbitals of like energies are listed together. Atoms beyond Ne have that basis uncontracted, and SBKJC core potentials, after Huo and Kim (Chem. Phys. Lett. 319, 576). Ionisation from those cores is left out.", "on_G₀W₀'s_levels": "The same sum, on ωB97X-D3(BJ)'s orbitals in that basis, with their binding energies from PySCF's G₀W₀ (density-fitted, by analytic continuation), and with no level moved. Each estimates a band of the photoelectron spectrum, without spin–orbit coupling, though beyond about 20 eV a real band often breaks up into satellites. Levels that DFT puts deeper than 40 eV only keep DFT's energies, and are marked so. A level's make-up is Löwdin's, in the free atoms' orbitals.", "dipole_and_polarisability": "ωB97M-V without its VV10 term, in PySCF, with all electrons in x2c-TZVPPall and diffuse functions. The polarisability is the electronic part alone, from the dipole in small static fields."}, "checks_against_measurements": ["On 13 measured peak cross sections of main-group molecules (etchants, CO2 and halides of Si, Ga, Ge and Sn), BEB on Hartree–Fock's levels is off by a mean of 1.54 Å² (20.6%), and it misses the limits that were set beforehand (20% in values, 50% in their differences, and 85% of those with the right sign). Its mean signed error is -9.8%, and its largest is 3.71 Å². Its differences between related molecules are 38% off, and 10 of the 11 that are clearly not zero have the right sign. On those 13, BEB on G₀W₀'s levels is off by 22.7%, and misses the limits too. On 7 more (alcohols, oxides of nitrogen and C2H2), which are too few to judge, the two are off by 12.5% and 20.6%, or 16.1% and 19.5% with a rough value for SiMe4.", "The rates, and the cross sections away from the peak, aren't checked.", "On 240 measured photoelectron bands up to 20 eV, of 50 small closed-shell molecules with no metal (matched in order), G₀W₀ is off by a mean of 0.24 eV (1.6%) and at most 1.0 eV, which passes the limit of 3% that was set beforehand. On 58 measured first bands of closed shells, many with heavy atoms, G₀W₀ is off by a mean of 0.15 eV (1.3%) and at most 0.5 eV, which passes the limit of 3% that was set beforehand. Radicals' aren't checked.", "On 16 measured polarisabilities (of hydrides, halides, three metallocenes and OsO4), ωB97M-V is off by a mean of 0.31 Å³ (3.6%), which passes the limit of 6% that was set beforehand, as do its trends. It had no case like this one, so this counts as unchecked."], "vertical_ionisation_energy_eV": {"ωB97M-V": 8.23, "PBE0-D3(BJ)": 8.04, "r²SCAN-D4": 7.92, "B2GP-PLYP-D3(BJ)": 8.06, "CCSD(T)": 8.12}, "Hartree–Fock_orbitals_[binding_eV,kinetic_eV,electrons]": [[8.4, 13.8, 2, "moved to the ionisation energy"], [10.2, 14.1, 2], [10.5, 13.4, 4], [11.9, 11.0, 2], [12.3, 11.7, 2], [12.9, 12.8, 2], [20.7, 11.4, 2], [24.5, 10.3, 2], [26.1, 8.3, 2]], "BEB_cross_section_Å²": {"10 eV": 0.596, "12 eV": 2.09, "15 eV": 5.3, "20 eV": 9.32, "30 eV": 13.5, "50 eV": 15.6, "70 eV": 15.2, "100 eV": 13.7, "200 eV": 9.8, "500 eV": 5.31, "1000 eV": 3.11}, "its_peak": {"eV": 52, "Å²": 15.6}, "BEB_rate_coefficient_for_Maxwellian_electrons_m³_per_s": {"kT = 2 eV": {"value": 1.1e-15, "with_the_methods'_highest_and_lowest_ionisation_energies": [1.1e-15, 1.2e-15]}, "kT = 3 eV": {"value": 7e-15, "with_the_methods'_highest_and_lowest_ionisation_energies": [7e-15, 7.5e-15]}, "kT = 5 eV": {"value": 3.6e-14, "with_the_methods'_highest_and_lowest_ionisation_energies": [3.6e-14, 3.8e-14]}, "kT = 10 eV": {"value": 1.5e-13, "with_the_methods'_highest_and_lowest_ionisation_energies": [1.5e-13, 1.5e-13]}}, "on_G₀W₀'s_levels": {"G₀W₀_levels_[binding_eV,kinetic_eV,electrons,make-up]": [[8.2, 14.0, 2, "61% Te 5p, 38% I 5p"], [9.8, 14.3, 2, "99% I 5p"], [10.1, 13.5, 4, "93% I 5p"], [11.2, 11.1, 2, "61% I 5p, 38% Te 5p"], [11.8, 11.9, 2, "55% I 5p, 37% Te 5p"], [12.4, 12.9, 2, "62% I 5p, 31% Te 5p"], [18.6, 11.8, 2, "52% Te 5s, 36% I 5s"], [21.4, 10.5, 2, "91% I 5s"], [22.6, 8.4, 2, "58% I 5s, 33% Te 5s"]], "BEB_cross_section_Å²": {"10 eV": 0.675, "12 eV": 2.62, "15 eV": 6.14, "20 eV": 10.4, "30 eV": 15.0, "50 eV": 17.0, "70 eV": 16.4, "100 eV": 14.8, "200 eV": 10.5, "500 eV": 5.65, "1000 eV": 3.3}, "its_peak": {"eV": 50, "Å²": 17.0}, "BEB_rate_coefficient_for_Maxwellian_electrons_m³_per_s": {"kT = 2 eV": 1.3e-15, "kT = 3 eV": 8.1e-15, "kT = 5 eV": 4.1e-14, "kT = 10 eV": 1.6e-13}, "agreement": "Its first level, at 8.15 eV, is 2% below ωB97M-V's vertical ionisation energy without its spin–orbit shift. Its peak is 9% above that on Hartree–Fock's levels, and its rate at kT = 3 eV is 16% above theirs."}, "in_ωB97M-V": {"dipole_moment_D": 0.8, "mean_polarisability_Å³": 16.8}, "atoms_in_ωB97X-D3(BJ)_Å": "Te 0.000 0.000 0.000; I 1.337 -2.090 0.901; I -2.400 -0.614 0.909", "run_times": ["ωB97X-D3(BJ) relaxations of a neutral species, with its vibrations, and its single points in four functionals and with spin–orbit coupling, and its ions at that structure, its Hartree–Fock orbitals and its dipole in small fields, in PySCF (3 atoms): 465 s on 4 vCPUs (AMD EPYC).", "ωB97X-D3(BJ) single points of a neutral and its cation, with the neutral's Hartree–Fock orbitals and G0W0 levels, in PySCF (3 atoms): 37 s on 4 vCPUs (AMD EPYC)."]}